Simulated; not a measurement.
{"formula": "HgCdS2", "space_group": "R-3m", "property": "refractive index and optical absorption", "method": {"name": "r²SCAN+rVV10 by independent particles, moved to HSE06's gap, without excitons, local fields, phonons or spin–orbit coupling", "program": "dft", "known_error": "In our tests on 54 crystals with direct gaps over 1.2 eV, it missed the refractive index measured below the gap by 3% on average, while Abbe numbers were about a quarter too high, and absorption near the edge was often only half the measured."}, "notes": ["If p, d or f levels of Hg form a band edge, spin–orbit coupling mixes them, which can brighten a weak or forbidden transition, though not one that parity forbids, and can shrink the spread between polarisations.", "The onsets share the error of HSE06's gap. In our tests on 150 semiconductors to which it gave 1 to 4 eV, HSE06 missed the measured gap by 0.3 eV on average, and was up to about 1 eV too narrow in ionic ones.", "The remaining notes are on the crystal's structure and ground state.", "Without spin–orbit coupling, a narrow gap in r²SCAN+rVV10 of a compound of Sb, Te, Hg or Tl can be too wide as well as too narrow."], "caution": "Some of these results are doubtful; see the notes after them.", "values": {"refractive_index_at_long_wavelengths": 2.45, "electronic_permittivity": 6.03, "refractive_index_at_589_nm": 2.66, "refractive_index_at_589_nm_by_polarisation": {"across c": 2.37, "along c": 3.16}, "birefringence_at_long_wavelengths": 0.676, "birefringence_at_589_nm": 0.798, "abbe_number": null, "onset_of_direct_absorption_at_1_per_μm_eV": 2.47, "onset_above_band_gap_eV": 0.81, "onset_of_direct_absorption_at_10_per_μm_eV": 3.49, "direct_absorption_at_589_nm_per_μm": 0.39, "efficiency_of_an_ideal_solar_cell_0.5_μm_thick_by_direct_absorption_percent": 11.6}, "structure": {"cell": {"a": 4.06, "c": 21.81}, "sites": [["Hg", "3a", 0, 0, 0], ["Cd", "3b", 0, 0, 0.5], ["S", "6c", 0, 0, 0.1059]], "relaxed_in": "r²SCAN+rVV10", "starting_structure": "a calculated one from the Alexandria database"}, "ground_state": {"method": "r²SCAN+rVV10", "program": "dft", "energy_above_hull_meV_per_atom": 106, "magnetic_order": "none"}, "notes_on_the_results": {"notes": ["Every transition is moved up by 0.60 eV, which makes the least direct gap 1.83 eV, as in HSE06. The band gap in HSE06 is 1.65 eV, and without phonons nothing is absorbed between the two.", "The transition across r²SCAN+rVV10's least direct gap, at Γ, is forbidden or nearly so: its Kane energy 2|p|²/m is under 0.01 eV. The first transition at that point whose mean Kane energy is 1 eV or more lies 0.92 eV higher.", "Direct absorption that is under 1 per μm, but can still matter in a thick piece, begins at the least direct gap of 1.83 eV.", "Some polarisation reaches 1 per μm at 2.28 eV, and at 2.96 eV all of them do, a spread of 0.68 eV. By axis, it is first reached at 2.28 eV across c and 2.96 eV along c.", "Up to 9 eV, the mean ε₂, smoothed by 0.1 eV, has peaks of 7.6 at 3.9 eV, 8.9 at 5.1 eV and 9.4 at 6.9 eV.", "Light of 589 nm lies above the direct gap, so the index there is the real part of a complex one, which we haven't tested and which can change fast with the wavelength. The mean index rises by 0.1645 from 656 to 486 nm, for an Abbe number of 10.1, which doesn't count, since the crystal absorbs at or near those wavelengths.", "Sunlight (AM1.5G) offers 23.9 mA/cm² above the band gap of 1.65 eV, of which a film 500 nm thick on a mirror, with no reflection at its front, absorbs 9.4 by direct transitions. With only the radiative loss of a perfect absorber with that gap, a film's efficiency would be 11.6%.", "The remaining notes are on the crystal's structure and ground state.", "Another structure of this formula, one built by analogy in space group P-4m2, lies 80 meV per atom below the crystal."]}, "run_times": {"this_property": ["HSE06 single point with band energies (4 atoms, 196 k-points, bands at 4 k-points): 20 s on 16 vCPUs (Intel Xeon).", "r²SCAN+rVV10 single point with independent-particle optics (4 atoms, 196 k-points, 46 bands, k·p interpolation between the k-points): 16 s on 4 vCPUs (Intel Xeon).", "r²SCAN+rVV10 single point with independent-particle optics (4 atoms, 196 k-points, 1 k-point for the optics, 7 empty bands): 10 s on 4 vCPUs (Intel Xeon).", "Together these used 7.1 vCPU-minutes."]}}